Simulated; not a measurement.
{"fragment": "cyclo[CH2CH2CH2CH2CH2CH2]", "formula": "C6H12", "face": "hexagonal MoSi₂(10-11)", "about": "Part of a network of reactions for the thermal atomic layer deposition of MoSi2 on itself. The slab was cut from the crystal at rev-vdW-DF2's lattice (a = 4.612, c = 6.600 Å), and is 6.8 Å thick, with its lowest 45% of atoms held and Si outermost. In rev-vdW-DF2 it had the lowest surface energy, by only 0.7%, of 24 endings of 6 low-index faces that aren't polar, each in its smallest cell, at chemical potentials midway between those of the film's equilibria with its two neighbouring solids. In rev-vdW-DF2's tests of this slab with Cl, CO and an adatom, a finer k-mesh than the energies' moved an energy of adsorption by up to 0.02 eV (1.5%), a wider cell (where the site was the same) by 0.02 eV (1.3%), and more held layers by 0.03 eV (2.0%), where the percentages are of those energies' mean size. The solid MoSi2 of a cycle's reactions is the usual form, against which this one's static energy is +0.028 eV an atom in rev-vdW-DF2. The film is taken to be this form of the crystal, though it may grow in another, or be amorphous.", "method": "Plane-wave PAW DFT. rev-vdW-DF2 made the structures and vibrations, from starts that learned potentials proposed, and r²SCAN+rVV10, optB88-vdW and RPBE are single points on those structures. optB88-vdW is close kin to rev-vdW-DF2, so their agreement shows little, and RPBE has no dispersion, so it binds large fragments too weakly. A star marks what is adsorbed. Each fragment is alone in its cell on a clean face, where a film that grows is crowded and rough. Energies are electronic, with no zero-point energy unless they say so. The slab is Mo18Si42, with its lowest 27 atoms held, in a cell of 1.07 nm² by 25 Å, with a dipole correction. Its k-mesh is 2×2 shifted for structures and 3×3 for energies, which are extrapolated from a Gaussian smearing of 0.2 eV. Each energy had a search for lower electronic states. rev-vdW-DF2's also tested for a magnet, and the other methods have spin only where it found one. Free molecules and solids were relaxed in rev-vdW-DF2 too, in cells and meshes of their own, and each method has one cutoff for them and the slab. Atoms count as bonded within 1.22 times the sum of their covalent radii plus 0.1 Å, and hollows of different stacking aren't told apart. Wavenumbers are with the slab held still, so by the reduced mass the stretch of a bond to one of its atoms is too low, by up to about half where that atom is much the lighter.", "search": "The learned potential PET-MAD relaxed 112 starts, which were made by docking it at random sites. It then tried 96 changes to the lowest. Another learned potential relaxed 144 more starts. DFT relaxed 5 of the proposed structures.", "known_errors": ["Against 9 binding energies of H, O and small molecules on Ru, Rh and Ir, derived from measurements, the mean absolute error was 0.33 eV (29% of the mean size) in rev-vdW-DF2, 0.49 (43%) in r²SCAN+rVV10, 0.33 (29%) in optB88-vdW and 0.29 (25%) in RPBE. In rev-vdW-DF2, all of them were too strong. RPBE's error is mostly that of NH₃ and two alkanes, which it binds too weakly or not at all. In rev-vdW-DF2, 7 differences between them of over 0.2 eV (0.61 on average) were 25% off, and 100% had the right sign. So rev-vdW-DF2 missed our pass mark (0.2 eV and 25%, with differences under 50% off and 85% right in sign). Trends between faces are barely tested. No measured case had a halogen, a precursor or a large ligand, or was on Mo or a compound.", "A random 75 early fragments were searched again, about three times as hard and from another seed. In rev-vdW-DF2 that found a state over 0.1 eV lower (3% of a mean formation energy) in 6 of them, by at most 0.8 eV. The larger ones among them had had about 50 to 65 starts on PET-MAD, where later ones have 112."], "adsorption_energy_eV": {"reaction": "cyclo[CH2CH2CH2CH2CH2CH2](g) → cyclo[CH2CH2CH2CH2CH2CH2]*", "rev-vdW-DF2": -0.48, "r²SCAN+rVV10": -0.47, "optB88-vdW": -0.59, "RPBE": 0.25, "range": "0.84 eV, 188% of their mean size (0.12 eV without RPBE)", "signs": "differ, but only by RPBE's"}, "formation_energy_eV": {"reaction": "6 CH4(g) → cyclo[CH2CH2CH2CH2CH2CH2]* + 6 H2(g)", "rev-vdW-DF2": 3.34, "r²SCAN+rVV10": 3.87, "optB88-vdW": 3.24, "RPBE": 4.96, "range": "1.72 eV, 45% of their mean size (0.63 eV without RPBE)", "signs": "agree"}, "desorption": {"about": "Whole, by detailed balance with an ideal gas, assuming that every collision sticks with no barrier, on 15 sites a nm². It may react sooner. The adsorbate's atoms vibrate harmonically on a rigid slab, with imaginary modes and those under 50 cm⁻¹ raised to that, which understates the entropy of what is loosely bound.", "°C": [200, 300, 400], "rev-vdW-DF2_zero_point_change_on_adsorbing_eV": -0.0, "free_energy_of_adsorption_at_10_Pa_eV": {"rev-vdW-DF2": [0.63, 0.84, 1.06], "r²SCAN+rVV10": [0.63, 0.85, 1.06], "optB88-vdW": [0.51, 0.73, 0.95]}, "log10_rate_constant_per_s": {"rev-vdW-DF2": [10.6, 11.3, 11.8], "r²SCAN+rVV10": [10.7, 11.4, 11.8], "optB88-vdW": [9.4, 10.3, 11.0], "range": [1.3, 1.1, 0.8]}, "unbound_at_this_structure_or_too_weakly_bound_for_a_rate_in": ["RPBE"]}, "in_rev-vdW-DF2": {"bonded": "no bond to the slab", "bonds_to_the_slab_Å": "none, and the nearest contact is 2.74 Å", "own_bonds_Å": {"C1–C4": 1.53, "C4–C7": 1.53, "C7–C10": 1.53, "C10–C13": 1.53, "C1–C16": 1.53, "C13–C16": 1.53}, "bader_charge_e": -0.05, "bader_charges_e": {"C1": 0.04, "C4": 0.05, "C7": 0.04, "C10": 0.04, "C13": 0.04, "C16": 0.04}, "work_function_eV": {"clean": 5.07, "with_it": 4.92}, "largest_move_of_a_slab_atom_Å": 0.01, "wavenumbers_cm-1": "32 34 46 51 60 70 233 235 375 420 422 505 765 769 791 851 852 884 884 1011 1016 1016 1038 1080 1088 1137 1237 1241 1247 1251 1304 1314 1321 1323 1337 1339 1417 1422 1427 1429 1431 1446 2848 2887 2890 2902 2905 2912 2938 2942 2951 2952 2953 2958", "structure_Å": "C1 0.00 0.00 3.22; H2 -0.07 -0.18 2.12; H3 -0.93 -0.41 3.64; C4 1.22 -0.74 3.76; H5 1.16 -1.81 3.53; H6 1.23 -0.66 4.87; C7 2.53 -0.15 3.21; H8 3.40 -0.67 3.64; H9 2.57 -0.34 2.12; C10 2.62 1.35 3.46; H11 2.69 1.54 4.55; H12 3.54 1.76 3.02; C13 1.39 2.08 2.90; H14 1.38 1.98 1.80; H15 1.46 3.17 3.10; C16 0.09 1.51 3.47; H17 0.05 1.70 4.55; H18 -0.78 2.02 3.02"}, "run_times": ["a search for a fragment's poses with the learned potential PET-MAD (78 atoms): 372 s on 16 vCPUs (AMD EPYC).", "relaxations with a learned potential, and not DFT (78 atoms): 24 s on one shared H100.", "rev-vdW-DF2 relaxation of a slab, 6 runs (60 to 78 atoms): 35 to 218 s each on 16 vCPUs (AMD EPYC, Intel Xeon).", "rev-vdW-DF2 single point on a slab, with a search for lower electronic states, 3 runs (60 to 78 atoms): 21 to 319 s each on 16 vCPUs (AMD EPYC, Intel Xeon).", "r²SCAN+rVV10 single point on a slab, with a search for lower electronic states, 2 runs (60 to 78 atoms): 94 s each on 16 vCPUs (AMD EPYC, Intel Xeon).", "optB88-vdW single point on a slab, with a search for lower electronic states, 2 runs (60 to 78 atoms): 33 to 38 s each on 16 vCPUs (AMD EPYC, Intel Xeon).", "RPBE single point on a slab, with a search for lower electronic states, 2 runs (60 to 78 atoms): 20 to 33 s each on 16 vCPUs (AMD EPYC, Intel Xeon).", "rev-vdW-DF2 force constants of an adsorbate by finite differences in the DFT code, 3 runs (78 atoms): 315 to 501 s each on 16 vCPUs (AMD EPYC)."]}